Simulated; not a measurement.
{"formula": "Ba2ZnWO6", "space_group": "Fm-3m", "property": "band gap", "method": {"name": "HSE06, without phonons or spin–orbit coupling, but for the values that name the coupling", "program": "dft", "known_error": "In our tests on 35 oxides of early transition metals to which it gave over 4 eV, HSE06's gap was always wider than the measured one, mostly an edge of absorption, by 1.0 eV on average."}, "notes": ["The change that spin–orbit coupling makes to the gap is from HSE06 made self-consistent with it."], "values": {"band_gap_eV": 4.51, "gap_type": "indirect", "valence_top_at": "Γ", "conduction_bottom_at": "X", "least_direct_gap_eV": 4.56, "least_direct_gap_at": "X", "band_gap_with_spin_orbit_eV": 4.46, "least_direct_gap_with_spin_orbit_eV": 4.54}, "structure": {"cell": {"a": 8.126}, "sites": [["Ba", "8c", 0.25, 0.25, 0.25], ["Zn", "4a", 0, 0, 0], ["W", "4b", 0.5, 0.5, 0.5], ["O", "24e", 0.2627, 0, 0]], "relaxed_in": "r²SCAN", "starting_structure": "a calculated one from the Materials Project"}, "ground_state": {"method": "r²SCAN", "program": "dft", "energy_above_hull_meV_per_atom": 0, "band_gap_eV": 3.43, "band_gap_with_spin_orbit_eV": 3.35, "magnetic_order": "none"}, "run_times": {"this_property": ["HSE06 single point with band energies, 2 runs (10 atoms): 16 s (3×3×3 k-mesh, bands at 2 k-points) and 35 s (4×4×4 k-mesh, bands at 1 k-point) on 16 vCPUs.", "HSE06+SOC single point with band energies (10 atoms, 3×3×3 k-mesh, bands at 2 k-points): 1.9 min on 16 vCPUs (Intel Xeon).", "Together these used 43 vCPU-minutes."]}}